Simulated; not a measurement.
{"step": "Si3H8* → SiH3SiH2SiH2* + H*", "covered_by": "(EtCp)*, 5 in the cell, or 3.4 a nm²", "abbreviations": {"EtCp": "ethylcyclopentadienyl, C7H9"}, "face": "CoSi₂(111)", "about": "Part of a network of reactions for the thermal atomic layer deposition of CoSi2 on itself. The slab was cut from the crystal at rev-vdW-DF2's lattice (a = 5.349 Å), and is 10.7 Å thick, with its lowest 50% of atoms held and Si outermost. In rev-vdW-DF2 it had the lowest surface energy of 18 endings of 9 low-index faces that aren't polar, each in its smallest cell, at chemical potentials midway between those of the film's equilibria with its two neighbouring solids. In rev-vdW-DF2's tests of this slab with Cl, CO and an adatom, a finer k-mesh than the energies' moved an energy of adsorption by up to 0.02 eV (1.6%), a wider cell (where the site was the same) by 0.01 eV (1.2%), and more held layers by 0.09 eV (7.5%), where the percentages are of those energies' mean size.", "method": "Plane-wave PAW DFT in our DFT code. rev-vdW-DF2 made the structures and vibrations, from starts that learned potentials proposed, and r²SCAN+rVV10, optB88-vdW and RPBE are single points on those structures. optB88-vdW is close kin to rev-vdW-DF2, so their agreement shows little. RPBE has no dispersion, so it binds large fragments too weakly, to the slab and to each other. A star marks what is adsorbed. Energies are electronic, with no zero-point energy unless they say so. PET-MAD ran with D3 dispersion. The slab is Co48Si96, with its lowest 72 atoms held, in a cell of 1.49 nm² by 32.5 Å, with a dipole correction. Its k-mesh is 2×2 shifted for structures and 3×3 shifted for energies, which are extrapolated from a Gaussian smearing of 0.2 eV. Each energy had a search for lower electronic states. rev-vdW-DF2's also tested for a magnet, and the other methods have spin only where it found one. In a bond or a structure the slab's atoms are marked (s) and the layer's (l), and z is from the slab's highest atom under the layer alone. Atoms count as bonded within 1.22 times the sum of their covalent radii plus 0.1 Å, and hollows of different stacking aren't told apart. Wavenumbers are with the slab held still, so by the reduced mass the stretch of a bond to one of its atoms is too low, by up to about half where that atom is much the lighter. The layer is held still too, so the stretch of a heavy atom's bond to one of its light atoms can be several times too low. The layer's copies are spectators, and whatever the equation names is added to them. Every structure has that same count, which stay whole on the slab but are arranged anew, and its energy is taken against the layer alone, as its own search arranged it, which needn't be the lowest way. What is added can squeeze the spectators into the rest of a small cell, which can cost more than on a wide face at this coverage. Only a metal atom that is added, bare or in a complex, may bond to spectators, and not if one of its ligands is their like. Any other bond to one counts as another species, and so as another step. Whether such a layer would form, or last at a process's temperature, isn't tested here. Each reactant and product is at its lowest found, in a cell of its own with the whole layer. But Si3H8* was sought by landing the free molecule, so a lower form may lie behind a barrier. A path may pass through such a form, and the values still count from the given one.", "the_layer_alone_in_rev-vdW-DF2": {"copies_by_their_bonds": {"C to 1 Co and 1 Si (×2); C to 1 Si": 1, "C to 1 Co and 1 Si; C to 1 Si (×2)": 1, "C to 1 Co; C to 1 Co and 1 Si; C to 1 Si": 1, "C to 1 Co; C to 1 Si (×2)": 1, "C to 1 Si": 1}}, "search": "The learned potential PET-MAD began 18 scans and 40 guesses with the bonds half made, tried tops in 80 further arrangements of the spectators, and refined the lowest. DFT tried 2 of its lowest paths, and a lower one may exist. Moves between sites, of the spectators too, are taken to be faster than the step.", "known_errors": ["Against 15 barriers of small molecules on Ru, Rh, Ir and NiAl, derived from measurements (three are those of functionals that match molecular beams, one of them RPBE), the mean absolute error was 0.41 eV (46% of the mean size) in rev-vdW-DF2, 0.50 (55%) in r²SCAN+rVV10, 0.35 (39%) in optB88-vdW and 0.16 (18%) in RPBE. On average rev-vdW-DF2 put the 7 from the gas 0.56 eV (77%) too low, the 5 splittings on the surface 0.29 eV (31%) too low and the 3 recombinations 0.28 eV (22%) too high. In rev-vdW-DF2, 29 differences between them of over 0.2 eV (0.87 on average) were 58% off, and 86% had the right sign. So rev-vdW-DF2 missed our pass mark (0.2 eV and 25%, with differences under 50% off and 85% right in sign). RPBE met it. Trends between faces are barely tested. No measured case had a halogen, a precursor or a large ligand, or was on Mo or a silicide.", "That check is of clean faces. Among spectators only two values were checked, water's binding among O on Ru and CO's barrier to burning among O on Rh (with 0.44 of a layer, against the measured 0.5), and the mean absolute error was 0.18 eV (20% of the mean size) in rev-vdW-DF2, 0.33 (37%) in r²SCAN+rVV10, 0.18 (21%) in optB88-vdW and 0.27 (30%) in RPBE. These are too few for a pass.", "A lower arrangement may exist. A fragment that is no step's reactant has seldom had such a start.", "Of 161 random states and tops on covered faces, a search twice as long from another seed found one lower by over 0.1 eV for 29 (18%), by 1.12 eV at most, and only a higher one for 25. It found one for 1 of the 2 that had none.", "In 14 random cases with no spin in the narrower cells, VASP's r²SCAN+rVV10 gave the saddles' heights over their two ends within 0.008 eV of this program's on average (1.0% of their mean size), and 0.04 eV at worst."], "outcome": "The top is a saddle that was converged on DFT's forces, with a negative curvature along its mode. DFT relaxations from its two sides gave the structures before and after it. Those could stop at 0.05 eV/Å, so either may be a shelf and no true minimum.", "top_above_the_reactants_eV": {"covered": {"rev-vdW-DF2": 1.91, "r²SCAN+rVV10": 1.66, "optB88-vdW": 2.03, "RPBE": 2.44, "range": "0.78 eV, 39% of their mean size (0.37 eV without RPBE)"}, "clean": {"rev-vdW-DF2": 0.32, "r²SCAN+rVV10": 0.22, "optB88-vdW": 0.37, "RPBE": 0.37}}, "top_above_the_free_molecule_eV": {"covered": {"rev-vdW-DF2": 1.47, "r²SCAN+rVV10": 1.23, "optB88-vdW": 1.4, "RPBE": 2.78, "range": "1.55 eV, 90% of their mean size (0.24 eV without RPBE)", "signs": "agree"}, "clean": {"rev-vdW-DF2": -0.2, "r²SCAN+rVV10": -0.28, "optB88-vdW": -0.26, "RPBE": 0.66}}, "top_above_the_products_eV": {"covered": {"rev-vdW-DF2": 1.91, "r²SCAN+rVV10": 2.16, "optB88-vdW": 1.74, "RPBE": 1.77, "range": "0.42 eV, 22% of their mean size (0.42 eV without RPBE)"}, "clean": {"rev-vdW-DF2": 1.35, "r²SCAN+rVV10": 1.53, "optB88-vdW": 1.21, "RPBE": 1.21}}, "reaction_energy_eV": {"covered": {"rev-vdW-DF2": 0.0, "r²SCAN+rVV10": -0.5, "optB88-vdW": 0.28, "RPBE": 0.67, "range": "1.17 eV, 323% of their mean size (0.78 eV without RPBE)", "signs": "differ"}, "clean": {"rev-vdW-DF2": -1.03, "r²SCAN+rVV10": -1.3, "optB88-vdW": -0.84, "RPBE": -0.84}}, "rise_of_the_top_from_the_clean_face_eV": {"rev-vdW-DF2": 1.67, "r²SCAN+rVV10": 1.5, "optB88-vdW": 1.66, "RPBE": 2.13, "range": "0.63 eV, 36% of their mean size (0.17 eV without RPBE)", "signs": "agree"}, "rates": {"about": "By transition-state theory, at kT/h over the highest in free energy of the top and the two sides, with no tunnelling, diffusion or count of equivalent paths. Where two fragments meet, a constant is per site, and is to be multiplied by both coverages. The adsorbate's atoms vibrate harmonically on a rigid slab, with imaginary modes and those under 50 cm⁻¹ raised to that, which understates the entropy of what is loosely bound. They leave out the layer's own vibrations and the entropy of its arrangements.", "°C": [200, 300, 400], "forward": {"rev-vdW-DF2_zero_point_change_to_the_top_eV": -0.02, "rev-vdW-DF2_prefactor_over_the_top_at_300_°C_per_s": "8.3e+10", "log10_rate_constant_per_s": {"rev-vdW-DF2": [-9.2, -5.7, -3.3], "r²SCAN+rVV10": [-6.6, -3.5, -1.4], "optB88-vdW": [-10.4, -6.7, -4.1], "RPBE": [-14.9, -10.4, -7.2], "range": [8.3, 6.9, 5.8], "range_without_RPBE": [3.8, 3.2, 2.7]}}, "backward": {"rev-vdW-DF2_zero_point_change_to_the_top_eV": 0.0, "rev-vdW-DF2_prefactor_over_the_top_at_300_°C_per_s": "5.1e+12", "log10_rate_constant_per_s": {"rev-vdW-DF2": [-7.7, -4.1, -1.6], "r²SCAN+rVV10": [-10.3, -6.3, -3.4], "optB88-vdW": [-5.9, -2.6, -0.3], "RPBE": [-6.1, -2.8, -0.5], "range": [4.4, 3.7, 3.1], "range_without_RPBE": [4.4, 3.7, 3.1]}}, "from_the_gas": {"about": "Of an ideal gas that is trapped at every collision, and then either leaves or takes this step, on 15 sites a nm². It assumes a free way to where the path begins, which may be a ready hole in the layer, so the real chance may be orders of magnitude lower.", "collisions_per_site_and_s_at_10_Pa": [8400.0, 7600.0, 7000.0], "log10_chance_per_collision_if_the_way_in_is_free": {"rev-vdW-DF2": [-21.5, -18.7, -16.6], "r²SCAN+rVV10": [-19.0, -16.5, -14.8], "optB88-vdW": [-20.8, -18.1, -16.1], "RPBE": [-35.6, -30.2, -26.5], "range": [16.6, 13.7, 11.7], "range_without_RPBE": [2.5, 2.2, 1.8]}}}, "in_rev-vdW-DF2": {"apart": {"Si3H8*": "it lies clear of the slab", "H*": "H to 1 Co and 1 Si", "SiH3SiH2SiH2*": "Si to 1 Co and 1 Si"}, "along_the_path": {"before": {"eV_against_the_top_on_the_structures_mesh": -0.53, "parting_Si1–H3_Å": 1.5, "bonded": "it lies clear of the slab"}, "top": {"eV_against_the_top_on_the_structures_mesh": 0.0, "parting_Si1–H3_Å": 1.56, "bonded": "no bond to the slab"}, "after": {"eV_against_the_top_on_the_structures_mesh": -0.48, "parting_Si1–H3_Å": 2.23, "bonded": "Si to 1 Co and 1 Si; H to 1 Co and 1 Si; H to 1 Si"}}, "at_the_top": {"bonds_to_the_slab_Å": "none, and the nearest contact is 1.97 Å", "own_bonds_Å": {"Si1–H2": 1.48, "Si1–H3": 1.56, "Si1–H4": 1.5, "Si1–Si5": 2.39, "Si5–H6": 1.5, "Si5–H7": 1.5, "Si5–Si8": 2.35, "Si8–H9": 1.5, "Si8–H10": 1.49, "Si8–H11": 1.49}, "bader_charge_e": -0.02, "bader_charges_e": {"Si1": 1.9, "Si5": 1.21, "Si8": 1.94}, "work_function_eV": {"the_layer_alone": 3.71, "with_it": 3.77}, "wavenumbers_cm-1": "25i 46 59 87 108 146 151 200 325 333 346 441 455 469 567 581 660 673 714 812 830 847 900 913 919 1652 2098 2129 2141 2150 2156 2174 2281", "to_the_nearest_spectators_Å": ["H6–H(l) 2.17", "H2–C(l) 2.32", "Si5–H(l) 2.77"], "structure_Å": "Si1 0.00 0.00 2.34; H2 -0.40 -1.34 1.87; H3 1.14 0.49 1.39; H4 -1.17 0.92 2.22; Si5 0.25 -0.29 4.70; H6 -1.17 -0.16 5.16; H7 0.64 -1.70 5.01; Si8 1.51 1.16 6.05; H9 1.43 0.69 7.47; H10 0.99 2.55 5.97; H11 2.95 1.17 5.64; H(l) -2.96 1.05 4.94; C(l) -0.94 -3.59 1.91; H(l) 2.62 -1.32 3.70"}}, "notes": ["Some of the clean face's values are from a cell of another width.", "On the clean face, the saddle's mode hardly changes the reacting Si–H distance, so it's mainly another motion, such as a turn, a slide or an approach to the slab.", "In RPBE the reactant lies above the free molecule at this structure, so barriers and rates from that state mean little there."], "doubts": ["Some of these results are doubtful; see the notes after them."], "notes_on_the_results": {"doubts": ["SiH3SiH2SiH2* on the clean face has a pose 0.38 eV lower in rev-vdW-DF2 that counts as broken, though its Si–H distance is only 2.06 Å, so its energy depends on where a bond is taken to end.", "In rev-vdW-DF2 2 of 4 starts of SiH3SiH2SiH2* on the clean face didn't stay as they were. The lowest of those became SiH3SiHSiH2* + H*, 0.38 eV below the given state, which may be short-lived."]}, "run_times": ["a search for a fragment's layers with the learned potential PET-MAD (272 atoms): 11,290 s on 16 vCPUs (AMD EPYC).", "anneals by molecular dynamics, and relaxations with a learned potential, and not DFT (224 atoms): 123 s on one shared H100.", "relaxations with a learned potential, and not DFT (224 atoms): 2 s on one shared H100.", "rev-vdW-DF2 relaxation of a slab in our DFT code, 4 runs (224 atoms): 333 to 843 s each on 16 vCPUs (AMD EPYC, Intel Xeon).", "rev-vdW-DF2 single point on a slab in our DFT code, with a search for lower electronic states, 2 runs (224 to 235 atoms): 541 to 1,037 s each on 32 vCPUs (Intel Xeon).", "a search for a fragment's poses with the learned potential PET-MAD (155 atoms): 873 s on 16 vCPUs (AMD EPYC).", "a search for a step's saddles with the learned potential PET-MAD, 2 runs (155 to 235 atoms): 2,977 to 5,620 s each on 16 vCPUs (AMD EPYC, Intel Xeon).", "a search for a fragment's poses among spectators with the learned potential PET-MAD (235 atoms): 1,940 s on 16 vCPUs (Intel Xeon).", "rev-vdW-DF2 search for a saddle and its ends in our DFT code, with the learned potential PET-MAD choosing the steps (235 atoms): 5,965 s on 16 vCPUs (Intel Xeon).", "r²SCAN+rVV10 single point on a slab in our DFT code, with a search for lower electronic states, 2 runs (224 to 235 atoms): 222 to 291 s each on 32 vCPUs (AMD EPYC, Intel Xeon).", "optB88-vdW single point on a slab in our DFT code, with a search for lower electronic states, 2 runs (224 to 235 atoms): 86 to 107 s each on 32 vCPUs (AMD EPYC).", "RPBE single point on a slab in our DFT code, with a search for lower electronic states, 2 runs (224 to 235 atoms): 64 to 72 s each on 32 vCPUs (AMD EPYC, Intel Xeon).", "rev-vdW-DF2 single point on a slab in our DFT code, with a search for lower electronic states (224 atoms): 81 s on 16 vCPUs (Intel Xeon).", "rev-vdW-DF2 force constants of an adsorbate by finite differences in our DFT code, 2 runs (235 atoms): 979 to 2,527 s each on 16 vCPUs (AMD EPYC, Intel Xeon)."]}